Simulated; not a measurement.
{"formula": "LaFe3(BO3)4", "space_group": "R32", "property": "quasiparticle band gap", "method": {"name": "G₀W₀ from r²SCAN, without phonons or spin–orbit coupling, but for the values that name the coupling", "program": "VASP 6.6.1", "known_error": "In our tests on 16 magnetic insulators of 3d metals, G₀W₀ from r²SCAN missed the measured gap, mostly an optical one, by 0.35 eV on average and by 1.1 at worst, and was usually too narrow."}, "notes": ["The d orbitals of Fe are filled as in the ground state, but neither r²SCAN nor G₀W₀ has a U.", "Whether the gap is direct is judged in the zone of the magnetic cell, which is twice as large as the crystal's primitive cell and folds its bands.", "Excitations within a partly filled d shell can absorb light far below this gap.", "VASP gives the quasiparticle levels, in the ground state's magnetic order, and our own scripts extrapolate them in k-points and basis and interpolate them between k-points.", "The remaining notes are on the crystal's structure and ground state.", "r²SCAN+U can choose the wrong magnetic order, or give one to a crystal that really has none."], "caution": "Some of these results are doubtful; see the notes after them.", "values": {"band_gap_eV": 3.75, "gap_type": "indirect, but nearly direct", "least_direct_gap_eV": 3.76, "numerical_error_eV": 0.17, "band_gap_with_spin_orbit_eV": 3.74, "band_gap_in_r²SCAN_eV": 1.87, "quasiparticle_weight_at_valence_top": 0.71, "quasiparticle_weight_at_conduction_bottom": 0.64}, "structure": {"cell": {"a": 9.643, "c": 7.686}, "sites": [["La", "3a", 0, 0, 0], ["Fe", "9d", 0.5507, 0, 0], ["B", "3b", 0, 0, 0.5], ["B", "9e", 0.4458, 0, 0.5], ["O", "9e", 0.5891, 0, 0.5], ["O", "9e", 0.8565, 0, 0.5], ["O", "18f", 0.026, 0.2163, 0.1879]], "relaxed_in": "r²SCAN+U (U = 2.5 eV on Fe)", "starting_structure": "a measured one from the Crystallography Open Database"}, "ground_state": {"method": "r²SCAN+U", "program": "our DFT code", "energy_above_hull_meV_per_atom": 15, "band_gap_eV": 2.61, "magnetic_order": "antiferromagnetic"}, "notes_on_the_results": {"notes": ["Other k-points, in another valley or along a flat band, lie so near an edge in energy that whether the gap is direct is too close to tell.", "By their charge within the atoms' spheres, the states at the top are 65% O p and 18% Fe d, and those at the bottom 83% Fe d. In these runs r²SCAN's own gap is 1.87 eV. The electrons' permittivity ε∞, in the RPA on r²SCAN's orbitals, is 4.3 on the finest mesh. The quasiparticles' weights Z are 0.71 at the top and 0.64 at the bottom.", "Convergence: meshes of 4 and 8 k-points, with the screening and the empty bands cut off at 100 eV, put the two edge states 4.00 eV apart. Extrapolating the mesh changes that by −0.01 eV, and extrapolating the basis by −0.24 eV. These steps are numerical, and only their sum is G₀W₀'s gap. The basis's effect was found on a coarse mesh, in the chemical cell with parallel spins, with cutoffs of up to 390 eV, and carried to these states by a fit on their orbitals. The gap's numerical error is about ±0.17 eV, mostly from the basis.", "With spin–orbit coupling and the spins along c, the gap is 3.74 eV. The shifts are those of like states in PBEsol+U, at the edges' k-points and others near them in energy. They are found in a fixed potential, so any reordering of the d orbitals is left out. Self-consistent r²SCAN+U was tried first, but didn't finish, or didn't reach this state or find its like levels."]}, "run_times": {"this_property": ["VASP, G₀W₀@r²SCAN quasiparticle energies with ground states in r²SCAN+U and r²SCAN, 2 runs (4 k-points, 100 eV screening cutoff, spin-polarised): 6.5 min (20 atoms, 544 bands) and 34 min (40 atoms, 1,088 bands) on 16 vCPUs (AMD EPYC).", "VASP, G₀W₀@r²SCAN quasiparticle energies with ground states in r²SCAN+U and r²SCAN, 3 runs (spin-polarised): from 28 min (20 atoms, 4 k-points, 2,048 bands, 260 eV screening cutoff) to 2.3 h (20 atoms, 4 k-points, 3,680 bands, 390 eV screening cutoff) on 32 vCPUs, summing to 3.6 h.", "VASP, r²SCAN+U band energies with and without spin–orbit coupling, including ground states in r²SCAN+U and r²SCAN, with its SCF unconverged (40 atoms, 1 k-point, spin-polarised): 79 min on 16 vCPUs (AMD EPYC).", "VASP, PBEsol+U band energies with and without spin–orbit coupling, including ground states in r²SCAN+U, r²SCAN and PBEsol+U (40 atoms, 1 k-point, spin-polarised): 13 min on 16 vCPUs (AMD EPYC).", "Together these used 151 vCPU-hours."]}}